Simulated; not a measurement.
{"formula": "CaMg2Zn6", "space_group": "P6/mmm", "property": "electric field gradients and quadrupole couplings", "method": {"name": "r²SCAN", "program": "dft", "known_error": "In our tests on 74 crystals, 83 quadrupole couplings of various elements lay typically 10% from the measured ones, and within 25% four times in five, though small ones can be far off."}, "notes": ["The gradients are for atoms at rest. Vzz is the tensor's principal value of largest size. A coupling is the size of eQVzz/h, for the isotope's tabulated quadrupole moment Q (Stone, IAEA, INDC(NDS)-0833, 2021)."], "caution": "Some of these results are doubtful; see the notes after them.", "structure": {"cell": {"a": 7.633, "c": 3.232}, "sites": [["Ca", "1a", 0, 0, 0], ["Mg", "2c", "1/3", "2/3", 0], ["Zn", "6k", 0.3384, 0, 0.5]], "relaxed_in": "r²SCAN", "starting_structure": "a calculated one from the Alexandria database"}, "values": {"sites": {"Ca": {"Vzz_1e21_V_per_m2": 0.58, "asymmetry": 0.0, "isotope": "43Ca", "quadrupole_coupling_size_MHz": 0.576, "highest_NQR_line_MHz": 0.123}, "Mg": {"Vzz_1e21_V_per_m2": -0.18, "asymmetry": 0.0, "isotope": "25Mg", "quadrupole_coupling_size_MHz": 0.877, "highest_NQR_line_MHz": 0.263}, "Zn": {"Vzz_1e21_V_per_m2": 7.03, "asymmetry": 0.64, "Vzz_axis": "along c", "isotope": "67Zn", "quadrupole_coupling_size_MHz": 20.7, "highest_NQR_line_MHz": 5.82}}}, "ground_state": {"method": "r²SCAN", "program": "dft", "energy_above_hull_meV_per_atom": 102, "magnetic_order": "none"}, "notes_on_the_results": {"notes": ["At Ca and Mg, a coarser mesh of k-points may change the gradient by up to a quarter, or by 0.04 × 10²¹ V/m² where it is small."]}, "run_times": {"this_property": ["r²SCAN single point with electric field gradients (9 atoms, 3,025 k-points): 7 s on 16 vCPUs (AMD EPYC).", "r²SCAN single point with electric field gradients (9 atoms, 1,620 k-points): 25 s on 4 vCPUs (Intel Xeon).", "Together these used 3.5 vCPU-minutes."]}}